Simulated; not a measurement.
{"formula": "Ni15IrGe4", "space_group": "P4/mmm", "property": "electric field gradients and quadrupole couplings", "method": {"name": "r²SCAN", "program": "our DFT code", "known_error": "These runs use our DFT code's usual PAW data, as the ground state did."}, "notes": ["The gradients are for atoms at rest. Vzz is the tensor's principal value of largest size. A coupling is the size of eQVzz/h, for the isotope's tabulated quadrupole moment Q (Stone, IAEA, INDC(NDS)-0833, 2021). A site's number counts its element's sites in the structure's order.", "Spin–orbit coupling is left out, which can move the gradients at and beside Ir. In our tests it moved some heavy elements' by next to nothing, and Bi's in Bi₂Se₃ by over half.", "The gradients are those of the magnetic state, whose order, uneven filling of the orbitals or slight distortion can give a site a gradient or an asymmetry that the structure's symmetry forbids. Where it makes a site's atoms differ, the largest is given. An NQR line leaves out the hyperfine field of that order, which would split it.", "The remaining notes are on the crystal's structure and ground state.", "The magnetic orders were compared without spin–orbit coupling, which is strong on Ir, and can change which is lowest.", "r²SCAN can give a metal moments that are too large, or that the real one lacks, and can choose the wrong order."], "caution": "The crystal's structure or ground state is in some doubt; see the notes after the results.", "values": {"sites": {"Ni1": {"Vzz_1e21_V_per_m2": 0.12, "asymmetry": 0.0, "isotope": "61Ni", "quadrupole_coupling_size_MHz": 0.474, "highest_NQR_line_MHz": 0.237}, "Ni2": {"Vzz_1e21_V_per_m2": -4.9, "asymmetry": 0.12, "isotope": "61Ni", "quadrupole_coupling_size_MHz": 19.2, "highest_NQR_line_MHz": 9.61}, "Ni3": {"Vzz_1e21_V_per_m2": -3.95, "asymmetry": 0.0, "isotope": "61Ni", "quadrupole_coupling_size_MHz": 15.5, "highest_NQR_line_MHz": 7.73}, "Ni4": {"Vzz_1e21_V_per_m2": -5.0, "asymmetry": 0.0, "isotope": "61Ni", "quadrupole_coupling_size_MHz": 19.6, "highest_NQR_line_MHz": 9.79}, "Ni5": {"Vzz_1e21_V_per_m2": -1.71, "asymmetry": 0.05, "isotope": "61Ni", "quadrupole_coupling_size_MHz": 6.72, "highest_NQR_line_MHz": 3.36}, "Ni6": {"Vzz_1e21_V_per_m2": -4.95, "asymmetry": 0.22, "isotope": "61Ni", "quadrupole_coupling_size_MHz": 19.4, "highest_NQR_line_MHz": 9.77}, "Ir": {"Vzz_1e21_V_per_m2": -5.48, "asymmetry": 0.0, "Vzz_axis": "along c", "isotope": "191Ir", "quadrupole_coupling_size_MHz": 108, "highest_NQR_line_MHz": 54.1}, "Ge1": {"Vzz_1e21_V_per_m2": -0.09, "asymmetry": 0.0, "isotope": "73Ge", "quadrupole_coupling_size_MHz": 0.427, "highest_NQR_line_MHz": 0.071}, "Ge2": {"Vzz_1e21_V_per_m2": 0.0}}}, "structure": {"cell": {"a": 3.549, "c": 17.737}, "sites": [["Ni", "1a", 0, 0, 0], ["Ni", "2e", 0, 0.5, 0.5], ["Ni", "2g", 0, 0, 0.2025], ["Ni", "2g", 0, 0, 0.4008], ["Ni", "4i", 0, 0.5, 0.1024], ["Ni", "4i", 0, 0.5, 0.3015], ["Ir", "1c", 0.5, 0.5, 0], ["Ge", "2h", 0.5, 0.5, 0.2029], ["Ge", "2h", 0.5, 0.5, 0.4008]], "relaxed_in": "r²SCAN", "starting_structure": "a calculated one from the Alexandria database"}, "ground_state": {"method": "r²SCAN", "program": "our DFT code", "energy_above_hull_meV_per_atom": 28, "magnetic_order": "ferromagnetic", "kind_of_order_is_decided_in_this_method": false}, "notes_on_the_results": {"notes": ["By Löwdin's projections in our DFT code, Ir's d orbitals hold 8.07 electrons, and dxy + dx²−y² − (dxz + dyz)/2 − dz² is −0.07, with z along the axis of Vzz. These counts move charge from anions to cations, so they compare only between sites with like neighbours, and to about 0.03 electron. A positive imbalance makes Vzz more positive, but uneven p orbitals, which aren't counted, often outweigh it.", "At Ge2, Vzz is under 0.005 in size, and is counted as zero.", "The gradient at Ir is less sure than the known error says.", "The gradient at Ni1, Ni2, Ni3, Ni4, Ni5 and Ni6 is less sure than the known error says. In our repeats of gradients over 0.3 × 10²¹ V/m² that passed our other checks, our DFT code's and VASP's sizes differed by over a quarter at 17 of 48 sites of Ni, against 4% of the sites of most other elements.", "At Ni1, Ni2, Ni3, Ni4, Ni5, Ni6 and Ge1, a coarser mesh of k-points may change the gradient by up to a quarter, or by 0.04 × 10²¹ V/m² where it is small.", "The remaining notes are on the crystal's structure and ground state.", "The magnetic order is undecided, since the lowest states are too close to rank with confidence."]}, "run_times": {"this_property": ["Our DFT code, r²SCAN single point with electric field gradients (20 atoms, 900 k-points, spin-polarised): 3.3 min on 16 vCPUs (Intel Xeon).", "Our DFT code, r²SCAN single point with electric field gradients on a coarser k-mesh as a check (20 atoms, 392 k-points, spin-polarised): 4.5 min on 4 vCPUs (Intel Xeon).", "Our DFT code, r²SCAN single point (20 atoms, 968 k-points, spin-polarised): 6.5 min on 16 vCPUs (Intel Xeon).", "Together these used 2.9 vCPU-hours."]}}